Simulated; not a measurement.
{"formula": "RbAlO2", "space_group": "Fd-3m", "property": "refractive index and optical absorption", "method": {"name": "r²SCAN by independent particles, moved to HSE06's gap, without excitons, local fields, phonons or spin–orbit coupling", "program": "dft", "known_error": "In our tests on 54 crystals with direct gaps over 1.2 eV, it missed the refractive index measured below the gap by 3% on average, while Abbe numbers were about a quarter too high, and absorption near the edge was often only half the measured."}, "notes": ["The remaining notes are on the crystal's structure and ground state.", "A real form can lie above another if it is made at high pressure or temperature. DFT can also misrank two forms, as r²SCAN puts rutile above anatase, and hcp Co above bcc.", "The gap in r²SCAN is typically 20 to 30% too narrow, by our tests."], "caution": "The crystal's structure or ground state is in some doubt; see the notes after the results.", "values": {"refractive_index_at_long_wavelengths": 1.61, "electronic_permittivity": 2.6, "refractive_index_at_589_nm": 1.63, "abbe_number": 56, "onset_of_direct_absorption_at_1_per_μm_eV": 6.39, "onset_above_band_gap_eV": 1.3, "onset_of_direct_absorption_at_10_per_μm_eV": 7.3, "direct_absorption_at_589_nm_per_μm": 0, "efficiency_of_an_ideal_solar_cell_0.5_μm_thick_by_direct_absorption_percent": 0.0}, "structure": {"origin_choice": 2, "cell": {"a": 8.024}, "sites": [["Rb", "8a", 0.125, 0.125, 0.125], ["Al", "8b", 0.375, 0.375, 0.375], ["O", "16d", 0.5, 0.5, 0.5]], "relaxed_in": "r²SCAN", "starting_structure": "a calculated one from the Materials Project"}, "ground_state": {"method": "r²SCAN", "program": "dft", "energy_above_hull_meV_per_atom": 22, "magnetic_order": "none"}, "notes_on_the_results": {"notes": ["Every transition is moved up by 0.83 eV, which makes the least direct gap 5.10 eV, as in HSE06. That is also its band gap, to within 0.02 eV.", "The transition across r²SCAN's least direct gap, at Γ, is forbidden or nearly so: its Kane energy 2|p|²/m is under 0.01 eV. The first transition at that point whose mean Kane energy is 1 eV or more lies 1.28 eV higher.", "Direct absorption that is under 1 per μm, but can still matter in a thick piece, begins at the least direct gap of 5.10 eV.", "Up to 12 eV, the mean ε₂, smoothed, has peaks of 2.6 at 8.3 eV, 3.2 at 9.5 eV and 1.7 at 11.1 eV.", "The onsets share the error of HSE06's gap. In our tests on crystals other than halides to which it gave 4 to 6 eV, HSE06 missed 14 measured band gaps by 0.4 eV on average, nearly always too narrow, and 28 edges of absorption by as much, either way.", "The remaining notes are on the crystal's structure and ground state.", "The crystal lies 22 meV per atom above another structure of this formula, one from OQMD in space group Pbca."]}, "run_times": {"this_property": ["HSE06 single point (8 atoms, 4×4×4 k-mesh): 6 s on 16 vCPUs (AMD EPYC).", "r²SCAN single point with independent-particle optics, 2 runs (8 atoms, 5×5×5 k-mesh): 4 s (1 k-point for the optics, 16 empty bands) and 18 s (28 empty bands) on 4 vCPUs (AMD EPYC).", "Together these used 3.1 vCPU-minutes."]}}